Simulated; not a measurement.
{"formula": "Mg5In2Ga2", "space_group": "Cmce", "property": "Bader charges", "method": {"name": "r²SCAN, with Bader's analysis of the density", "program": "our DFT code", "known_error": "In our tests on over 100 crystals, our DFT code's and VASP's mean charges of an element differed by 0.01 e in the median, and by about 0.3 e at most, in perchlorates, where our DFT code's match a calculation with all the electrons."}, "notes": ["A Bader charge is not an oxidation state: in a salt it's usually smaller, and in an alloy it also counts how the atoms share the space.", "Our own script averages the atoms' charges, and gives any maximum of the density on a bond between two like atoms of a non-metal or metalloid to those atoms.", "Electrons between the atoms, as in an electride, count as an atom's unless the density has a maximum there."], "values": {"mean_charges_e": {"Mg": 1.45, "In": -1.36, "Ga": -2.28}, "mean_basin_volumes_Å3": {"Mg": 8.0, "In": 41.4, "Ga": 37.1}}, "structure": {"cell": {"a": 16.815, "b": 6.858, "c": 6.836}, "sites": [["Mg", "4a", 0, 0, 0], ["Mg", "16g", 0.1212, 0.1745, 0.3248], ["In", "8d", 0.2297, 0, 0], ["Ga", "8f", 0, 0.1294, 0.6291]], "relaxed_in": "r²SCAN", "starting_structure": "a calculated one from the Alexandria database"}, "ground_state": {"method": "r²SCAN", "program": "our DFT code", "energy_above_hull_meV_per_atom": 54, "magnetic_order": "none"}, "run_times": {"this_property": ["Our DFT code, r²SCAN single point with Bader charges (18 atoms, 216 k-points): 24 s on 16 vCPUs (Intel Xeon)."]}}